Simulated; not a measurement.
{"formula": "Rh4CuAl3", "space_group": "Pmmm", "property": "plasma frequency and Fermi velocity", "method": {"name": "r²SCAN", "program": "The DFT code and BoltzTraP2 26.3.1", "known_error": "In our tests on 28 metals, its plasma frequencies missed the measured ones by 13% in the median and were mostly too high, most of all in the magnets Fe and FeSn, at 1.7 and 2.6 times the measured."}, "notes": ["BoltzTraP2 interpolated the bands from 832 irreducible k-points. The sums over the Fermi surface are at 300 K, without spin–orbit coupling. The plasma frequency is Drude's, unscreened. All electrons are taken to have one mean free path λ, which isn't calculated. Correlations that make electrons heavier are left out."], "structure": {"cell": {"a": 2.971, "b": 4.191, "c": 8.386}, "sites": [["Rh", "1a", 0, 0, 0], ["Rh", "1c", 0, 0, 0.5], ["Rh", "2r", 0, 0.5, 0.2548], ["Cu", "1f", 0.5, 0.5, 0], ["Al", "1h", 0.5, 0.5, 0.5], ["Al", "2s", 0.5, 0, 0.2445]], "relaxed_in": "r²SCAN", "starting_structure": "a calculated one from the Alexandria database"}, "values": {"plasma_frequency_eV": 4.24, "rms_fermi_velocity_1e5_m_per_s": 4.55, "resistivity_times_mean_free_path_1e-16_ohm_m2": 13.6, "lowest_plasma_frequency_eV": 4.06, "highest_plasma_frequency_eV": 4.46, "resistivity_times_mean_free_path_along_best_axis_1e-16_ohm_m2": 11.7, "resistivity_times_mean_free_path_along_worst_axis_1e-16_ohm_m2": 16.9}, "ground_state": {"method": "r²SCAN", "program": "dft", "energy_above_hull_meV_per_atom": 15, "magnetic_order": "none"}, "notes_on_the_results": {"notes": ["The plasma frequency is 4.46 eV along a, 4.18 along b and 4.06 along c, with a root mean square of 4.24. On their own k-mesh, these sums have 0.43 states per eV and atom at the Fermi level.", "The resistivity times λ is 11.7 × 10⁻¹⁶ Ω m² along a, 13.1 along b and 16.9 along c, with a harmonic mean of 13.6.", "The remaining notes are on the crystal's structure and ground state.", "The crystal lies 15 meV per atom above another structure of this formula, one built by analogy with a form of Sc₃Rh₄Cu, in space group R-3m."]}, "run_times": {"this_property": ["r²SCAN single point with band energies (8 atoms, 420 k-points, bands at 138 k-points): 17 s on 4 vCPUs (AMD EPYC).", "r²SCAN single point with band energies, 4 runs (8 atoms, 420 k-points): from 7 s (bands at 320 k-points) to 14 s (bands at 832 k-points) on 16 vCPUs (AMD EPYC), summing to 38 s.", "BoltzTraP2, band interpolation and Boltzmann transport, 3 runs (8 atoms, 6 bands): from 6 s (336 irreducible k-points) to 8 s (832 irreducible k-points) on 4 vCPUs (Intel Xeon), summing to 21 s.", "Together these used 13 vCPU-minutes."]}}